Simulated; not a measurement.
{"formula": "BaSr", "space_group": "P6_3/mmc", "property": "Bader charges", "method": {"name": "r²SCAN, with Bader's analysis of the density", "program": "our DFT code", "known_error": "In our tests on over 100 crystals, our DFT code's and VASP's mean charges of an element differed by 0.01 e in the median, and by about 0.3 e at most, in perchlorates, where our DFT code's match a calculation with all the electrons."}, "notes": ["A Bader charge is not an oxidation state: in a salt it's usually smaller, and in an alloy it also counts how the atoms share the space.", "Our own script averages the atoms' charges, and gives any maximum of the density on a bond between two like atoms of a non-metal or metalloid to those atoms."], "caution": "Some of these results are doubtful; see the notes after them.", "values": {"mean_charges_e": null}, "structure": {"cell": {"a": 4.468, "c": 14.361}, "sites": [["Ba", "2c", "1/3", "2/3", 0.25], ["Sr", "2a", 0, 0, 0]], "relaxed_in": "r²SCAN", "starting_structure": "a calculated one from the Alexandria database"}, "ground_state": {"method": "r²SCAN", "program": "our DFT code", "energy_above_hull_meV_per_atom": 0, "magnetic_order": "antiferromagnetic"}, "notes_on_the_results": {"notes": ["A run for this analysis departs from the ground state's: a moment differs by 0.19 μB. So one of the two isn't converged, or they are in different states. For that reason its figures, which follow, don't count as the crystal's values.", "Bader charges, in e, as each element's mean: Ba +0.19 and Sr −0.07.", "The density has maxima away from the nuclei, whose 0.12 electrons per formula unit belong to no atom.", "The atoms' regions have mean volumes, in Å³, of: Ba 59.2 and Sr 62.0. They leave out 2% of the cell, where the density is under 0.001 electrons per bohr³ or belongs to no atom.", "The remaining notes are on the crystal's structure and ground state.", "Only some starts reach its moments, and DFT often gives such a metal moments that the real one lacks, so this one's may not be real.", "In its magnetic order, a distortion shifts atoms by up to 0.01 Å, which is averaged out in the structure that is given."]}, "run_times": {"this_property": ["Our DFT code, r²SCAN single point with Bader charges (8 atoms, 675 k-points, spin-polarised): 4.1 min on 16 vCPUs (Intel Xeon)."]}}